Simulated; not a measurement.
{"formula": "BiCO3", "space_group": "R-3m", "property": "band gap under pressure", "method": {"name": "r²SCAN+rVV10, from cells of slightly less and more volume with the shape and atoms relaxed, at 0 K", "program": "dft", "known_error": "In our tests of r²SCAN on nine mostly stiff crystals without moments, the gap's dE/d ln V was on average 1.0 eV from the measured one and its dE/dP 7 meV per GPa, though a soft crystal's error per GPa can be many times that."}, "notes": ["Its molecules, chains or layers are only weakly bound to one another, so the modulus, and any slope per GPa, is rough.", "The slopes leave out spin–orbit coupling, which can change them.", "The remaining notes are on the crystal's structure and ground state.", "Without spin–orbit coupling, a wide gap in r²SCAN+rVV10 of an oxide of Bi is typically within about 10% of the measured edge of absorption.", "With spin–orbit coupling a gap in r²SCAN+rVV10 is usually too narrow, so it needn't be nearer the real one than the gap without."], "values": {"gap_slope_with_pressure_meV_per_GPa": -38.1, "gap_slope_with_log_volume_eV": 1.7, "least_direct_gap_slope_with_log_volume_eV": 1.4, "hydrostatic_bulk_modulus_GPa": 44.7}, "structure": {"cell": {"a": 5.049, "c": 18.066}, "sites": [["Bi", "6c", 0, 0, 0.0857], ["C", "6c", 0, 0, 0.4153], ["O", "18h", 0.1467, 0.8533, 0.4157]], "relaxed_in": "r²SCAN+rVV10", "starting_structure": "a calculated one from the Alexandria database"}, "ground_state": {"method": "r²SCAN+rVV10", "program": "dft", "energy_above_hull_meV_per_atom": 63, "band_gap_eV": 2.04, "band_gap_with_spin_orbit_eV": 1.65, "magnetic_order": "none"}, "notes_on_the_results": {"notes": ["With 2% less and more volume (steps of 0.02 in ln V), and the shape and atoms relaxed, the pressure changes by +0.97 and −0.82 GPa, which is a bulk modulus of 44.7 GPa. Each 1% of volume changes a by 0.12% and c by 0.76%.", "The r²SCAN+rVV10 gap changes by −36 meV when squeezed and by +33 meV when stretched, so dE/d ln V is 1.70 eV and dE/dP is −38.1 meV per GPa.", "The least direct gap changes by −29 meV when squeezed and by +27 meV when stretched, so its dE/d ln V is 1.40 eV and its dE/dP is −31.3 meV per GPa.", "The remaining notes are on the crystal's structure and ground state.", "The crystal's relaxation began in space group C2/m with 10 atoms in the primitive cell, and ended within 0.03 Å of the higher symmetry of space group R-3m."]}, "run_times": {"this_property": ["r²SCAN+rVV10 relaxation in a fixed cell, 7 runs (10 atoms, 300 k-points): from 7 s (1 step) to 19 s (7 steps) on 16 vCPUs (AMD EPYC), summing to 93 s.", "r²SCAN+rVV10 single point with band energies, 3 runs (10 atoms): from 9 s (72 k-points, bands at 68 k-points) to 10 s (75 k-points, bands at 74 k-points) on 4 vCPUs (AMD EPYC), summing to 28 s.", "Together these used 27 vCPU-minutes."]}}